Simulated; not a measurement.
{"formula": "Sr2LuNbO6", "space_group": "P2_1/c", "property": "electric field gradients and quadrupole couplings", "method": {"name": "r²SCAN", "program": "dft", "known_error": "In our tests on 74 crystals, 83 quadrupole couplings of various elements lay typically 10% from the measured ones, and within 25% four times in five, though small ones can be far off."}, "notes": ["The gradients are for atoms at rest. Vzz is the tensor's principal value of largest size. A coupling is the size of eQVzz/h, for the isotope's tabulated quadrupole moment Q (Stone, IAEA, INDC(NDS)-0833, 2021). A site's number counts its element's sites in the structure's order.", "Spin–orbit coupling is left out, which can move the gradients at and beside Lu. In our tests it moved some heavy elements' by next to nothing, and Bi's in Bi₂Se₃ by over half.", "The remaining notes are on the crystal's structure and ground state.", "In a wide-gap oxide of Ti, V, Nb, Ta, Mo or W, the gap in r²SCAN is typically 0 to 15% below the measured edge of absorption, by our tests."], "caution": "The crystal's structure or ground state is in some doubt; see the notes after the results.", "values": {"sites": {"Sr": {"Vzz_1e21_V_per_m2": -4.45, "asymmetry": 0.43, "isotope": "87Sr", "quadrupole_coupling_size_MHz": 32.8, "highest_NQR_line_MHz": 5.39}, "Lu": {"Vzz_1e21_V_per_m2": 2.55, "asymmetry": 0.18, "isotope": "175Lu", "quadrupole_coupling_size_MHz": 215, "highest_NQR_line_MHz": 46.0}, "Nb": {"Vzz_1e21_V_per_m2": 1.13, "asymmetry": 0.68, "Vzz_axis": "at 64° to its shortest bond (to O)", "isotope": "93Nb", "quadrupole_coupling_size_MHz": 8.72, "highest_NQR_line_MHz": 1.4}, "O1": {"Vzz_1e21_V_per_m2": 0.58, "asymmetry": 0.65, "isotope": "17O", "quadrupole_coupling_size_MHz": 0.359, "highest_NQR_line_MHz": 0.101}, "O2": {"Vzz_1e21_V_per_m2": 0.92, "asymmetry": 0.4, "isotope": "17O", "quadrupole_coupling_size_MHz": 0.571, "highest_NQR_line_MHz": 0.166}, "O3": {"Vzz_1e21_V_per_m2": 0.89, "asymmetry": 0.58, "isotope": "17O", "quadrupole_coupling_size_MHz": 0.551, "highest_NQR_line_MHz": 0.156}}}, "structure": {"cell": {"a": 5.774, "b": 5.826, "c": 10.004, "beta": 125.1}, "sites": [["Sr", "4e", 0.2569, 0.0327, 0.7498], ["Lu", "2a", 0, 0, 0], ["Nb", "2d", 0.5, 0, 0.5], ["O", "4e", 0.1878, 0.0193, 0.2625], ["O", "4e", 0.2648, 0.7023, 0.0383], ["O", "4e", 0.3402, 0.2255, 0.0407]], "relaxed_in": "r²SCAN", "starting_structure": "a calculated one from the Materials Project"}, "ground_state": {"method": "r²SCAN", "program": "dft", "energy_above_hull_meV_per_atom": 0, "magnetic_order": "none"}, "notes_on_the_results": {"notes": ["By Löwdin's projections, Nb's d orbitals hold 3.04 electrons, and dxy + dx²−y² − (dxz + dyz)/2 − dz² is +0.01, with z along the axis of Vzz. These counts move charge from anions to cations, so they compare only between sites with like neighbours, and to about 0.03 electron. A positive imbalance makes Vzz more positive, but uneven p orbitals, which aren't counted, often outweigh it.", "The remaining notes are on the crystal's structure and ground state.", "Learned potentials relaxed some other structures of this formula and put them higher, and DFT didn't calculate them, so one may still be lower."]}, "run_times": {"this_property": ["r²SCAN single point with electric field gradients (20 atoms, 150 k-points): 12 s on 16 vCPUs (AMD EPYC).", "r²SCAN single point (20 atoms, 150 k-points): 14 s on 16 vCPUs (AMD EPYC).", "Together these used 6.9 vCPU-minutes."]}}